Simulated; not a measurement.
{"formula": "Cs3BaTc2O8", "space_group": "P-3m1", "property": "magnetic ground state among collinear orders", "method": {"name": "r²SCAN", "program": "dft", "known_error": "On oxides and halides that come out as metals without a U in our tests, it told rightly whether a magnet has a net moment or is an antiferromagnet in 25 of 44, and gave moments to 32 of 38 that have no magnetic order. Its competing phases and elements may have used any of our builds. Put on one zero, their energies agreed within 0.13 meV per atom in nine of ten, but about one magnetic run in fifty ended in another state."}, "notes": ["The moments are spins alone, and a site's is that within a sphere whose radius is about 0.4 of its atom's shortest bond. That holds only a third to three quarters of a 4d or 5d ion's spin.", "A label such as O1 counts that element's sites, in the structure's order.", "The polarisation is averaged over about 0.1 eV.", "Without a U, r²SCAN can turn an insulating oxide or halide with moments into a metal.", "r²SCAN can give a metal moments that are too large, or that the real one lacks, and can choose the wrong order."], "caution": "Some of these results are doubtful; see the notes after them.", "structure": {"cell": {"a": 6.502, "c": 8.418}, "sites": [["Cs", "1a", 0, 0, 0], ["Cs", "2d", "1/3", "2/3", 0.3239], ["Ba", "1b", 0, 0, 0.5], ["Tc", "2d", "1/3", "2/3", 0.775], ["O", "2d", "1/3", "2/3", 0.983], ["O", "6i", 0.1848, 0.8152, 0.6924]], "relaxed_in": "r²SCAN", "starting_structure": "a calculated one from the Alexandria database"}, "values": {"magnetic_order": "ferromagnetic", "kind_of_order_is_decided_in_this_method": false, "net_moment_μB_per_formula_unit": 3.0, "magnetisation_T": 0.11, "site_moments_μB": {"Tc": 0.62, "O1": 0.07, "O2": 0.08}, "spin_polarisation_at_fermi_level_percent": 100, "whole_band_gap_of_the_insulating_spin_eV": 4.1, "list_of_orders": [{"order": "parallel spins", "energy_meV_per_magnetic_atom": 0}, {"order": "spins opposed in all of the Tc–Tc pairs at 5.31 Å, all at 5.37 Å and none at 5.94 Å", "energy_meV_per_magnetic_atom": 3.5}, {"order": "spins opposed in none of the Tc–Tc pairs at 5.31 Å, all at 5.37 Å and all at 5.94 Å", "energy_meV_per_magnetic_atom": 3.7}, {"order": "spins opposed in none of the Tc–Tc pairs at 5.31 Å, none at 5.37 Å and all at 5.94 Å", "energy_meV_per_magnetic_atom": 4.5}]}, "ground_state": {"method": "r²SCAN", "program": "dft", "energy_above_hull_meV_per_atom": 51}, "notes_on_the_results": {"notes": ["By their coarse meshes of k-points, the list's energies can be several meV off.", "The magnetic order is undecided, since the lowest states are too close to rank with confidence. One of them has opposed spins and no net moment, and the values are for another.", "This is the lowest state found from 18 collinear starts. The list's distances and energies, per Tc, are from rougher runs with fewer k-points, on one structure close to the final one. With the two compared states relaxed and with the full k-points, the best other state (spins opposed in half of the pairs at 5.31 Å, all at 5.37 Å and all at 5.94 Å) lies 1.7 meV per Tc higher. The list leaves out further states, from +8.4 up.", "Parallel spins gain 6.4 meV per Tc on leaving the crystal's symmetry, under which the electrons share a degenerate level's orbitals equally. That comes from filling some of those orbitals rather than others, together with the distortion, and mostly from the filling if the atoms hardly move.", "A distortion to a lower symmetry strains the crystal by up to 0.6% and shifts atoms by up to 0.05 Å, which is averaged out in the structure that is given.", "The ground state's Fermi level lies about 0.1 eV below a gap of about 0.7 eV, with 1 hole between them for every 14 atoms. It is a half-metal, with its gap in the minority spin."]}}